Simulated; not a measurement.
{"formula": "BaTm2CuO5", "space_group": "Pnma", "property": "a calculation that gave no result", "of": "the electronic and static permittivities, Born charges and optical vibrations at Γ", "method": {"name": "the dielectric response, starting from the crystal as relaxed in HSEsol", "program": "Our DFT code and perhaps", "in_general": "Perturbation theory gives the electronic permittivity and, except in most magnets, the Born charges. Where it can't take the ground state's functional, another stands in. Harmonic vibrations give the ions' part. Against measurements, r²SCAN's electronic permittivity was typically 5% off (HSE06's 2%), at worst 31% high or 66% low, and the top frequency 3%. Across 120 crystals, r²SCAN's static permittivity was typically 4% off below 20, and 21% above. Our DFT code gives the electrons' response and force constants. A repeat uses VASP. Our own scripts take slopes where runs give only forces or Berry phases, impose symmetry and sum rules, find the modes, and apply Gonze and Lee's formulas.", "caveats": ["Our PAW files hold the 4f electrons of Tm in the core, as those of a trivalent ion, so its 4f moments and levels are left out unless a method treats that shell by name."]}, "notes": ["Its times may leave out other runs that it had begun."], "structure": {"cell": {"a": 11.891, "b": 5.537, "c": 6.971}, "sites": [["Ba", "4c", 0.0959, 0.25, 0.0702], ["Tm", "4c", 0.2118, 0.25, 0.617], ["Tm", "4c", 0.426, 0.25, 0.8977], ["Cu", "4c", 0.3398, 0.25, 0.2866], ["O", "4c", 0.3987, 0.25, 0.5842], ["O", "8d", 0.0676, 0.5051, 0.6633], ["O", "8d", 0.2274, 0.0029, 0.3586]], "relaxed_in": "HSEsol", "starting_structure": "a calculated one from the Materials Project"}, "notes_on_the_results": {"notes": ["It was stopped before it finished."]}, "run_times": {"this_calculation": ["Our DFT code, HSEsol single point (72 atoms, 6 k-points, spin-polarised): 3.3 h on 16 vCPUs (AMD EPYC).", "Our DFT code, HSEsol DFPT permittivity and Born charges with their ground state, unfinished (72 atoms, 6 k-points, spin-polarised): 10 h on 32 vCPUs (Intel Xeon).", "Together these used 372 vCPU-hours."]}}